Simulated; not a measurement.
{"formula": "Sr2Sb3", "space_group": "P2_1/c", "property": "relaxed structure and formation energy", "method": {"name": "r²SCAN+rVV10", "program": "dft", "known_error": "On compounds with a large volume per atom in our tests, it missed measured formation enthalpies by 0.06 eV per atom and volumes by 1.7% on average. Its competing phases and elements may have used one too. Put on one zero, their energies agreed within 0.13 meV per atom in nine of ten, but about one magnetic run in fifty ended in another state."}, "notes": ["A learned potential took the relaxation's first steps, and DFT finished it. No distortion of lower symmetry was looked for, except any that an order of spins or orbitals brings, so the crystal may be unstable against one.", "The values with spin–orbit coupling rest on a further run, with no atom moved. All the others leave it out.", "The hull is built from a list of measured and predicted phases of these elements, in the same method. Most of those were relaxed by a learned potential and then loosely by DFT, which in a few left the potential's cell as it was.", "A label such as Sr1 counts that element's sites, in the structure's order."], "caution": "Some of these results are doubtful; see the notes after them.", "structure": {"cell": {"a": 6.687, "b": 12.99, "c": 15.247, "beta": 90.2}, "sites": [["Sr", "4e", 0.0084, 0.2223, 0.2434], ["Sr", "4e", 0.2466, 0.1266, 0.9949], ["Sr", "4e", 0.2535, 0.6239, 0.0047], ["Sr", "4e", 0.4894, 0.529, 0.2465], ["Sb", "4e", 0.0289, 0.0296, 0.6635], ["Sb", "4e", 0.0902, 0.546, 0.6548], ["Sb", "4e", 0.2346, 0.116, 0.423], ["Sb", "4e", 0.2642, 0.6326, 0.4274], ["Sb", "4e", 0.4194, 0.7041, 0.659], ["Sb", "4e", 0.4671, 0.2219, 0.6586]], "relaxed_in": "r²SCAN+rVV10", "before_relaxation": {"source": "a calculated one from the Materials Project", "space_group": "P2_1/c", "cell": {"a": 6.734, "b": 13.092, "c": 15.371, "beta": 90.12}, "sites": [["Sr", "4e", 0.0085, 0.2217, 0.2434], ["Sr", "4e", 0.2469, 0.1267, 0.9945], ["Sr", "4e", 0.2542, 0.6243, 0.0039], ["Sr", "4e", 0.4904, 0.5284, 0.2467], ["Sb", "4e", 0.0293, 0.0299, 0.664], ["Sb", "4e", 0.0893, 0.5465, 0.6551], ["Sb", "4e", 0.2333, 0.1148, 0.4219], ["Sb", "4e", 0.2648, 0.6325, 0.4266], ["Sb", "4e", 0.4165, 0.7039, 0.6586], ["Sb", "4e", 0.469, 0.2232, 0.6601]]}}, "values": {"formation_energy_eV_per_atom": -0.97, "energy_above_hull_meV_per_atom": 0, "cohesive_energy_eV_per_atom": 3.42, "band_gap_eV": 0.32, "gap_is_direct": false, "least_direct_gap_eV": 0.49, "density_g_per_cm3": 5.42, "volume_Å3_per_atom": 33.11, "magnetic_order": "none", "formation_energy_with_spin_orbit_eV_per_atom": -0.971, "band_gap_with_spin_orbit_eV": 0.31, "least_direct_gap_with_spin_orbit_eV": 0.48, "dimensions_of_bonding": 3, "is_polar": false, "nearest_neighbours_Å": {"Sb–Sb": 2.89, "Sr–Sb": 3.33}, "neighbours": {"Sr1": "9 Sb at 3.37 to 3.91 Å [1 more Sb at 4.21 Å]", "Sr2": "8 Sb at 3.37 to 3.62 Å", "Sr3": "8 Sb at 3.36 to 3.59 Å and 1 Sr at 4.19 Å", "Sr4": "9 Sb at 3.33 to 3.90 Å and 3 Sr (1 at 4.17 and 2 at 4.19 Å) [1 more Sb at 4.28 Å]", "Sb1 and Sb6": "2 Sb at 2.89 to 2.92 Å (108 to 109° apart) and 6 Sr at 3.37 to 3.91 Å [1 more Sb at 3.85 Å]", "Sb2 and Sb5": "2 Sb at 2.89 to 3.01 Å (104 to 105° apart) and 5 Sr at 3.33 to 3.78 Å [1 more Sb at 3.52 to 3.54 Å]", "Sb3 and Sb4": "1 Sb at 2.90 to 2.92 Å and 6 Sr at 3.36 to 3.62 Å [1 more Sb at 3.52 to 3.54 Å]"}, "lowest_mixture_of_other_formulas": [{"formula": "Sr3Sb4", "space_group": "Fdd2", "share_of_atoms": 0.7, "formation_energy_eV_per_atom": -1.014, "structure_is_by_analogy": true}, {"formula": "SrSb2", "space_group": "P2_1/m", "share_of_atoms": 0.3, "formation_energy_eV_per_atom": -0.818, "structure_is_from": "the Materials Project"}], "energy_above_that_mixture_meV_per_atom": -15}, "notes_on_the_results": {"notes": ["With a gap as narrow as this crystal's, r²SCAN+rVV10 can put the wrong valley lowest, as it does in Ge.", "The formation energy is relative to fcc Sr (ferromagnetic in r²SCAN+rVV10, unlike the real metal; the moments lower it by about 8 meV per atom) and rhombohedral Sb.", "An estimate puts this formula's other structure higher. It rests on a stored DFT result in the DFT code's r²SCAN, shifted by a fit to the scale of the DFT code's r²SCAN+rVV10. Only the shift depends on a structure that a learned potential relaxed. The nearest is in space group Pnna, and is estimated to lie about 20 meV per atom higher.", "The relaxed crystal is itself among the listed phases, one from the Materials Project, and the Materials Project or the COD lists a sample in its space group.", "No moments survive from a start with parallel spins.", "The band gap is indirect, from a point near k = (0.31, 0, −0.01) to a point near k = (0.23, 0.08, −0.47). At their nearest, the two edges' k-points lie 0.21 Å⁻¹ apart. The least direct gap lies at a point near k = (0.29, 0.01, −0.03). Here k is in the reciprocal axes of the conventional cell.", "In r²SCAN+rVV10, a gap as narrow as this crystal's is often half the real one, or less."]}, "run_times": {"relaxation_and_ground_state": ["The learned potential PET-MAD, first guess at the structure, which DFT may not use (40 atoms): 13 s on 4 vCPUs (AMD EPYC).", "r²SCAN+rVV10 single point, 3 runs (40 atoms): from 18 s (8 k-points) to 45 s (8 k-points, spin-polarised) on 16 vCPUs (AMD EPYC), summing to 93 s.", "r²SCAN+rVV10 relaxation (40 atoms, 16 k-points, 6 steps): 51 s on 16 vCPUs (AMD EPYC).", "r²SCAN+rVV10 single point with band energies, 5 runs (40 atoms, 16 k-points): from 42 s (bands at 17 k-points) to 2.0 min (bands at 76 k-points) on 16 vCPUs (AMD EPYC), summing to 6.3 min.", "r²SCAN+rVV10+SOC single point with band energies (40 atoms, 8 k-points, bands at 16 k-points): 2.8 min on 16 vCPUs (AMD EPYC).", "Together these used 3.1 vCPU-hours."]}}